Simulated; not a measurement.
{"formula": "MnGeI4", "space_group": "C2/m", "property": "one free layer's structure and bands, and the energy to peel it off the crystal", "method": {"name": "r²SCAN+U+rVV10 (U = 1.7 eV on Mn), with HSE06 for the gap that is marked so", "program": "dft", "known_error": "Layers with moments or a Hubbard U are all but untested against measurement, and in our tests of r²SCAN+rVV10 on others its exfoliation energies lay within the wide scatter of measurements for three crystals and 35% under the one measurement for a fourth, the gaps of 11 monolayers were on average a fifth narrower than tunnelling spectra give on a substrate (which itself narrows them), and the ionisation energies of three dichalcogenides were within 0.15 eV of the usual values on a substrate, so that with the narrow gaps their affinities came out 0.4 to 0.6 eV too large, while wide-gap BN's ionisation energy was 1.5 eV too small. Those tests were all without HSE06."}, "notes": ["The gap is called direct or indirect in the zone of the layer's magnetic cell.", "X lies along the layer's a, and Y along its b.", "The layer's gap and levels depend on the Hubbard U, and on the program: in our tests on three such layers, two programs' gaps differed by 0.03 to 0.5 eV.", "The layer's other figures leave out spin–orbit coupling.", "The free layer keeps the order of spins that it has within the crystal, and no other was tried.", "The shortest contact between the crystal's layers is I–I.", "The layer was relaxed with about 14 Å of vacuum between its images, keeping its symmetry, and wasn't tested for distortions or unstable vibrations. Its cell is converged to about 0.3% by its stress, with any steps made between relaxations in fixed cells.", "The space group and the ground state are the bulk crystal's, as are the sizes of the errors in the later notes, though their warnings about the method hold for the layer too.", "The remaining notes are on the crystal's structure and ground state.", "In our tests on five chlorides and bromides, the gap in r²SCAN with a U was up to 1.5 eV too narrow.", "r²SCAN+U+rVV10 can choose the wrong magnetic order, or give one to a crystal that really has none."], "caution": "Some of these results are doubtful; see the notes after them.", "structure": {"free_layer": {"layer_group_in_its_standard_setting": "p2/m11", "cell": {"a": 4.181, "b": 14.556, "gamma": 90.0}, "columns": ["element", "x", "y", "height_Å", "moment_within_its_sphere_μB"], "atoms": [["Mn", 0.0, 0.0, 0.0, -4.63], ["Mn", 0.0, 0.5, 0.0, 4.63], ["Ge", 0.5, 0.25, 0.0, 0.0], ["Ge", 0.5, 0.75, 0.0, 0.0], ["I", 0.0, 0.1626, -1.72, -0.02], ["I", 0.0, 0.6626, -1.72, 0.02], ["I", 0.5, 0.4198, -1.682, 0.04], ["I", 0.5, 0.9198, -1.682, -0.04], ["I", 0.5, 0.0802, 1.682, -0.04], ["I", 0.5, 0.5802, 1.682, 0.04], ["I", 0.0, 0.3374, 1.72, 0.02], ["I", 0.0, 0.8374, 1.72, -0.02]], "relaxed_in": "r²SCAN+U+rVV10 (U = 1.7 eV on Mn)"}, "bulk_crystal": {"cell": {"a": 15.511, "b": 4.181, "c": 7.278, "beta": 117.81}, "sites": [["Mn", "2a", 0, 0, 0], ["Ge", "2d", 0, 0.5, 0.5], ["I", "4i", 0.1251, 0, 0.799], ["I", "4i", 0.3773, 0, 0.7173]], "relaxed_in": "r²SCAN+U+rVV10 (U = 1.7 eV on Mn)", "starting_structure": "a calculated one from the Alexandria database"}}, "values": {"exfoliation_energy_meV_per_Å2": 13.1, "exfoliation_energy_meV_per_atom": 66, "layer_band_gap_eV": 2.73, "layer_gap_is_direct": false, "layer_least_direct_gap_eV": 2.84, "layer_valence_top_at": "a point 0.3 of the way from Γ to X", "layer_conduction_bottom_at": "Γ", "layer_band_gap_hse06_eV": 3.16, "layer_band_gap_with_spin_orbit_eV": 2.65, "layer_ionisation_energy_eV": 6.01, "layer_electron_affinity_eV": 3.28, "layer_magnetic_order": "antiferromagnetic", "layer_thickness_between_outermost_nuclei_Å": 3.44, "layer_strain_when_freed_percent": 0.0, "layer_spacing_in_the_crystal_Å": 6.86, "shortest_contact_between_layers_Å": 4.17}, "ground_state": {"method": "r²SCAN+U+rVV10", "program": "dft", "energy_above_hull_meV_per_atom": 1, "magnetic_order": "antiferromagnetic"}, "notes_on_the_results": {"notes": ["Where the edges lie is less sure than the gap, since other valleys may come close.", "In HSE06, by the DFT code, at the same positions and without spin–orbit coupling, the layer's gap is 3.16 eV. The crystal's gap in HSE06 is 2.94 eV.", "In the DFT code's r²SCAN+U+rVV10, the layer's gap is 2.65 eV with spin–orbit coupling and 2.73 eV without. The run with the coupling was started with the spins along the layer's normal.", "The cell given is the layer's magnetic one, with 2 times the area of its chemical cell."]}, "run_times": {"this_property": ["r²SCAN+U+rVV10 single point, 7 runs (12 atoms, 48 k-points, spin-polarised): 12 to 18 s each on 16 vCPUs (Intel Xeon), summing to 1.7 min.", "r²SCAN+U+rVV10 single point, 2 runs (12 atoms, 12 k-points, spin-polarised, cell with vacuum): 34 to 50 s each on 4 vCPUs (Intel Xeon).", "r²SCAN+U+rVV10 relaxation in a fixed cell, 3 runs (12 atoms, 12 k-points, spin-polarised, cell with vacuum): from 13 s (5 steps) to 26 s (4 steps) on 16 vCPUs, summing to 60 s.", "r²SCAN+U+rVV10 single point with band energies, 5 runs (12 atoms, spin-polarised, cell with vacuum): from 34 s (12 k-points, bands at 43 k-points) to 74 s (12 k-points, bands at 35 k-points) on 16 vCPUs, summing to 4.3 min.", "HSE06 single point with band energies (12 atoms, 6 k-points, bands at 5 k-points, spin-polarised, cell with vacuum): 29 s on 32 vCPUs (AMD EPYC).", "HSE06 single point with band energies (12 atoms, 25 k-points, bands at 5 k-points, spin-polarised): 31 s on 16 vCPUs (AMD EPYC).", "PBEsol+U single point, 2 runs (12 atoms, spin-polarised): 9 s (12 k-points) and 12 s (4 k-points, cell with vacuum) on 4 vCPUs (Intel Xeon).", "HSE06 single point (12 atoms, 6 k-points, spin-polarised, cell with vacuum): 27 s on 32 vCPUs (Intel Xeon).", "HSE06 single point (12 atoms, 25 k-points, spin-polarised): 48 s on 16 vCPUs (Intel Xeon).", "r²SCAN+U+rVV10+SOC single point with band energies (12 atoms, 6 k-points, bands at 14 k-points, cell with vacuum): 42 s on 16 vCPUs (AMD EPYC).", "Together these used 3.0 vCPU-hours."]}}